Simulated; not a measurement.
{"formula": "ZnNiF6", "space_group": "R-3", "property": "band gap under pressure", "method": {"name": "r²SCAN+U (U = 2.4 eV on Ni), from cells of slightly less and more volume with the shape and atoms relaxed, at 0 K", "program": "dft", "known_error": "In our tests of r²SCAN on nine mostly stiff crystals without moments, the gap's dE/d ln V was on average 1.0 eV from the measured one and its dE/dP 7 meV per GPa, though a soft crystal's error per GPa can be many times that."}, "notes": ["The remaining notes are on the crystal's structure and ground state.", "In a compound of low-spin Fe, Co or Ni without moments, the gap in r²SCAN+U can be too wide as well as too narrow."], "caution": "Some of these results are doubtful; see the notes after them.", "structure": {"cell": {"a": 4.839, "c": 13.084}, "sites": [["Zn", "3a", 0, 0, 0], ["Ni", "3b", 0, 0, 0.5], ["F", "18f", 0.0175, 0.3087, 0.5788]], "relaxed_in": "r²SCAN+U (U = 2.4 eV on Ni)", "starting_structure": "a calculated one from the Materials Project"}, "values": {"gap_slope_with_pressure_meV_per_GPa": 5.2, "gap_slope_with_log_volume_eV": -0.23, "least_direct_gap_slope_with_log_volume_eV": -0.23, "hydrostatic_bulk_modulus_GPa": 43.9}, "ground_state": {"method": "r²SCAN+U", "program": "dft", "energy_above_hull_meV_per_atom": 0, "band_gap_eV": 2.1, "magnetic_order": "none"}, "notes_on_the_results": {"notes": ["With 2% less and more volume (steps of 0.02 in ln V), and the shape and atoms relaxed, the pressure changes by +0.94 and −0.82 GPa, which is a bulk modulus of 43.9 GPa. Each 1% of volume changes a by 0.50% and c by −0.01%.", "The r²SCAN+U gap changes by +3 meV when squeezed and by −6 meV when stretched, so dE/d ln V is −0.23 eV and dE/dP is 5.2 meV per GPa. The two sides differ, so that slope is rough.", "The gap stays direct, so the least direct gap has nearly the same slope.", "A slope of under 1 eV in the volume is within the method's error, so even its sign is unsure."]}, "run_times": {"this_property": ["r²SCAN+U relaxation in a fixed cell, 5 runs (8 atoms, 448 k-points): from 7 s (2 steps) to 12 s (4 steps) on 16 vCPUs (AMD EPYC), summing to 46 s.", "r²SCAN+U single point with band energies, 3 runs (8 atoms, 448 k-points, bands at 40 k-points): 10 to 14 s each on 4 vCPUs (AMD EPYC), summing to 34 s.", "Together these used 15 vCPU-minutes."]}}